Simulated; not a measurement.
{"formula": "C30H40S8", "space_group": "P-1", "property": "effective masses", "method": {"name": "r²SCAN+rVV10 without spin–orbit coupling or phonons, as the bare bands' conductivity masses, averaged over each edge's carriers at 300 K", "program": "The DFT code and BoltzTraP2 26.3.1"}, "notes": ["A carrier's mass is the harmonic mean over directions.", "The distance to the next band is the least at one k-point, among the states within 0.1 eV of the edge.", "Values are capped at 50 mₑ. A heavier mass is only rough, and the interpolation's noise can make it far too light."], "caution": "The crystal's structure or ground state is in some doubt; see the notes after the results.", "values": {"electron_mass_mₑ": 6.7, "electron_masses_by_direction_mₑ": {"at 3° from a": 2.4, "at 21° from [01−1]": "over 50", "at 17° from the normal to the ac plane": "over 50"}, "electron_density_of_states_mass_mₑ": 6.0, "effective_density_of_conduction_states_at_300_K_per_cm3": 3.7e+20, "conduction_bottom_at": "Γ", "distance_to_the_next_conduction_band_eV": 1.36, "hole_mass_mₑ": 4.2, "hole_masses_by_direction_mₑ": {"at 17° from the normal to the bc plane": 1.7, "at 6° from c": 8.9, "at 2° from the normal to the ac plane": 46}, "hole_density_of_states_mass_mₑ": 4.2, "effective_density_of_valence_states_at_300_K_per_cm3": 2.2e+20, "valence_top_at": "Γ", "distance_to_the_next_valence_band_eV": 0.22}, "structure": {"cell": {"a": 6.67, "b": 11.283, "c": 11.312, "alpha": 100.63, "beta": 104.96, "gamma": 101.19}, "sites": [["C", "2i", 0.0045, 0.3543, 0.1735], ["C", "2i", 0.0712, 0.0652, 0.7549], ["C", "2i", 0.0649, 0.2666, 0.533], ["C", "2i", 0.1174, 0.4788, 0.2047], ["C", "2i", 0.1459, 0.709, 0.5356], ["C", "2i", 0.1506, 0.9228, 0.2423], ["C", "2i", 0.161, 0.8911, 0.1074], ["C", "2i", 0.2146, 0.6699, 0.8951], ["C", "2i", 0.2453, 0.3851, 0.5831], ["C", "2i", 0.2691, 0.5611, 0.9179], ["C", "2i", 0.3261, 0.8282, 0.5876], ["C", "2i", 0.3372, 0.5012, 0.2745], ["C", "2i", 0.3766, 0.8696, 0.1034], ["C", "2i", 0.3849, 0.3912, 0.2926], ["C", "2i", 0.4754, 0.5521, 0.9856], ["H", "2i", 0.0783, 0.038, 0.6585], ["H", "2i", 0.0437, 0.2274, 0.6117], ["H", "2i", 0.033, 0.8076, 0.053], ["H", "2i", 0.1184, -0.0046, 0.804], ["H", "2i", 0.1073, 0.1969, 0.4692], ["H", "2i", 0.1238, 0.6665, 0.6126], ["H", "2i", 0.1303, 0.9665, 0.0622], ["H", "2i", 0.1913, 0.1538, 0.8023], ["H", "2i", 0.1884, 0.6411, 0.4699], ["H", "2i", 0.1937, 0.8499, 0.2884], ["H", "2i", 0.2038, 0.4549, 0.6469], ["H", "2i", 0.2715, 0.0093, 0.2965], ["H", "2i", 0.2788, 0.4235, 0.5062], ["H", "2i", 0.2957, 0.8925, 0.6617], ["H", "2i", 0.3424, 0.8755, 0.5132], ["H", "2i", 0.4008, 0.3605, 0.9859], ["H", "2i", 0.4191, 0.8005, 0.1549], ["H", "2i", 0.4808, 0.8097, 0.6275], ["H", "2i", 0.4622, 0.6214, 0.6586], ["H", "2i", 0.504, 0.9558, 0.145], ["S", "2i", 0.0474, 0.431, 0.8533], ["S", "2i", 0.1677, 0.2625, 0.227], ["S", "2i", 0.3947, 0.8183, 0.9444], ["S", "2i", 0.4863, 0.3508, 0.6714]], "relaxed_in": "r²SCAN+rVV10", "starting_structure": "a measured one from the Crystallography Open Database"}, "ground_state": {"method": "r²SCAN+rVV10", "program": "dft", "energy_above_hull_meV_per_atom": 107, "magnetic_order": "none"}, "notes_on_the_results": {"notes": ["Electrons, whose edge lies at Γ: 2.37 mₑ at 3° from a, 56 at 21° from [01−1] and 110 at 17° from the normal to the ac plane, with a harmonic mean of 6.68. Their density-of-states mass, with all bands and valleys, is 6.03 mₑ. At the edge's own wavevector, the next band lies 1.47 eV higher. Among the states within 0.1 eV of the edge, that vertical distance falls to about 1.36 eV.", "The remaining notes are on the crystal's structure and ground state.", "In our tests on crystals of molecules, so narrow a gap in r²SCAN+rVV10 was typically 25 to 40% narrower than HSE06's, which may itself be too narrow."], "on_the_method": {"known_error": "We have no test on crystals of molecules or on bands as narrow as its electrons' and holes', whose masses depend strongly on the functional, and whose real carriers often hop as small polarons."}}, "run_times": {"this_property": ["r²SCAN+rVV10 single point with band energies, 5 runs (78 atoms, 12 k-points): from 30 s (bands at 37 k-points) to 1.8 min (bands at 320 k-points) on 16 vCPUs (Intel Xeon), summing to 6.8 min.", "BoltzTraP2, band interpolation and Boltzmann transport (78 atoms, 3 bands, 415 irreducible k-points): 4 s on 4 vCPUs (AMD EPYC).", "Together these used 1.8 vCPU-hours."]}}